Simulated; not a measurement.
{"formula": "LaPdGa6", "space_group": "P4/mmm", "property": "orbital make-up of the electronic states", "method": {"name": "r²SCAN, with Löwdin's projections of the states", "program": "our DFT code", "known_error": "In our tests on 61 crystals, our DFT code and VASP agreed within 0.05 eV on a centre and 1 point on a share nine times in ten, but another choice of orbitals often changes a share by 10 to 60% of itself, and typically moves a centre by 0.1 eV, or by 0.3 for an early metal's d and 0.7 for a metal's p."}, "notes": ["Our DFT code projects the states on free atoms' orbitals, made orthogonal by Löwdin's method, and our own script averages over energy, so counts and shares are approximate.", "A shell's centre is the mean energy of the middle 80% of its filled states, over all its element's atoms, and its marks are the means around their 10% and 90% points. Its count includes its share of the bonds, so a formally empty shell has one too.", "Energies are from the Fermi level, and states are counted down to −12 eV, or −17 for La 5d, Ga 4s and Ga 4p. A shell may have gaps between its marks, so its centre is a mean and needn't be a level. Weight in a distant band can pull a mark far out, and the centre too.", "Densities of states are of both spins, and are converged to about 5%, except beside narrow peaks and in dips. Those at the Fermi level are averaged over about 0.1 eV, so beside a steep edge they take in its tail.", "The rest of the states lies in shells that aren't named, such as most elements' outer s, or in no orbital, as between the atoms. Most metals' empty p shells aren't projected on, so their neighbours' counts and shares take in part of that weight.", "The d shell of La is wide enough to take in part of the neighbours' states, so its weight in the filled states and at the Fermi level can be too high.", "The f shell of La is empty in the free atom, so its count is mixed in from other states, and its weight in the filled states and at the Fermi level depends much on the projection."], "structure": {"cell": {"a": 4.402, "c": 7.842}, "sites": [["La", "1a", 0, 0, 0], ["Pd", "1b", 0, 0, 0.5], ["Ga", "2h", 0.5, 0.5, 0.1544], ["Ga", "4i", 0, 0.5, 0.3297]], "relaxed_in": "r²SCAN", "starting_structure": "a calculated one from the Materials Project"}, "values": {"filled_shells": {"La 5d": {"electrons_per_atom": 2.1, "centre_eV": -2.7, "lower_mark_eV": -7.6, "upper_mark_eV": -0.5}, "La 4f": {"electrons_per_atom": 0.2, "centre_eV": -1.35, "lower_mark_eV": -4.6, "upper_mark_eV": -0.1}, "Pd 4d": {"electrons_per_atom": 9.2, "centre_eV": -3.93, "lower_mark_eV": -5.6, "upper_mark_eV": -2.3}, "Ga 4s": {"electrons_per_atom": 1.0, "centre_eV": -6.82, "lower_mark_eV": -9.8, "upper_mark_eV": -2.3}, "Ga 4p": {"electrons_per_atom": 2.0, "centre_eV": -3.56, "lower_mark_eV": -8.3, "upper_mark_eV": -0.8}}, "states_at_the_fermi_level_per_eV_per_atom": 0.3, "mean_states_per_eV_per_atom_in_ranges_from_the_fermi_level": {"−1.5 to 0 eV": 0.36, "−0.3 to 0 eV": 0.35, "0 to 0.3 eV": 0.27, "0 to 1.5 eV": 0.31}, "shares_at_the_fermi_level_percent": {"Ga 4p": 53, "La 5d": 17, "Ga 4s": 16, "La 4f": 6, "Pd 4d": 5, "the rest": 4}, "states_at_the_fermi_level_per_eV_per_atom_of_its_element": {"La 5d": 0.4, "La 4f": 0.14, "Pd 4d": 0.11, "Ga 4s": 0.063, "Ga 4p": 0.21}}, "ground_state": {"method": "r²SCAN", "program": "our DFT code", "energy_above_hull_meV_per_atom": 0, "magnetic_order": "none"}, "notes_on_the_results": {"notes": ["Within 1.5 eV of the Fermi level the density of states, per eV and atom and averaged over about 0.1 eV, is highest (0.59) at the upper end of that range. Within 1.5 eV of the Fermi level it is lowest (0.23) at +0.45 eV."]}, "run_times": {"this_property": ["Our DFT code, r²SCAN single point with density of states (8 atoms, 320 k-points, 2,025-point k-mesh for the density of states): 14 s on 16 vCPUs (AMD EPYC)."]}}